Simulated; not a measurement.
{"formula": "Ag2ZnZr2F14", "space_group": "C2/m", "property": "band gap", "method": {"name": "HSE06, without phonons or spin–orbit coupling", "program": "dft", "known_error": "We have no test on such magnets, and in our tests on 44 magnetic insulators of 3d metals HSE06 missed the measured gap by 0.7 eV on average."}, "notes": ["Whether the gap is direct is judged in the zone of the magnetic cell, which is twice as large as the crystal's primitive cell and folds its bands.", "The remaining notes are on the crystal's structure and ground state.", "A crystal with this formula and space group has been made, but this one began from another, predicted structure, and needn't have the same arrangement of atoms.", "r²SCAN can choose the wrong magnetic order, or give one to a crystal that really has none."], "values": {"band_gap_eV": 2.96, "gap_type": "indirect", "least_direct_gap_eV": 3.04, "sizes_of_the_largest_moments_within_atomic_spheres_μB": {"Ag": 0.61}}, "structure": {"cell": {"a": 9.022, "b": 6.643, "c": 9.157, "beta": 91}, "sites": [["Ag", "4i", 0.1915, 0, 0.3881], ["Zn", "2a", 0, 0, 0], ["Zr", "4i", 0.392, 0, 0.7947], ["F", "2b", 0, 0.5, 0], ["F", "2c", 0, 0, 0.5], ["F", "4i", 0.1926, 0, 0.8866], ["F", "4i", 0.4011, 0, 0.2872], ["F", "8j", 0.0846, 0.202, 0.1428], ["F", "8j", 0.1835, 0.32, 0.3796]], "relaxed_in": "r²SCAN", "starting_structure": "a calculated one from the Alexandria database"}, "ground_state": {"method": "r²SCAN", "program": "dft", "energy_above_hull_meV_per_atom": 7, "band_gap_eV": 1.09, "magnetic_order": "antiferromagnetic"}, "run_times": {"this_property": ["HSE06 single point with band energies (38 atoms, 16 k-points, bands at 5 k-points, spin-polarised): 90 s on 32 vCPUs (AMD EPYC)."]}}